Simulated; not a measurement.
{"formula": "Cu2InO4", "space_group": "I4_1/a", "property": "dielectric response", "method": {"name": "r²SCAN finite displacements for the vibrations and the Born charges, by forces and Berry phases, and PBEsol+U (U = 7 eV on Cu) perturbation theory for the electronic permittivity, at 0 K, in its magnetic order and averaged over that order's domains", "program": "dft", "known_error": "In our tests on magnetic insulators, nearly all with a U, PBEsol's electronic permittivity on its own structures was typically 17% above the measured one (17 crystals, whose mean errors ran from 5 to 40%), and in CrN, where it stood in as it does here, both permittivities were about 35% above those of one measured film."}, "notes": ["The indices and the reflectance, at normal incidence, hold well below the gap and above the vibrations, and the polarisability is by Clausius and Mossotti's relation. A single permittivity is a mean over directions, and the single index and the reflectance follow from the mean electronic permittivity. The principal indices are listed lowest first, and the birefringence is their spread.", "Tensors have x along a and y in the plane of a and b, and a Born tensor is that of the atom at its site's listed position, with a row for each direction of the field.", "The listed frequencies are harmonic, at Γ and transverse, with each degenerate set given once. Stability away from Γ wasn't calculated.", "The remaining notes are on the crystal's structure and ground state.", "r²SCAN can choose the wrong magnetic order, or give one to a crystal that really has none."], "caution": "Some of these results are doubtful; see the notes after them.", "structure": {"origin_choice": 2, "cell": {"a": 5.503, "c": 9.534}, "sites": [["Cu", "8c", 0, 0, 0], ["In", "4b", 0, 0.25, 0.625], ["O", "16f", 0.1556, 0.0484, 0.8257]], "relaxed_in": "r²SCAN", "starting_structure": "a calculated one, made by putting other elements into a structure from the Materials Project or the Crystallography Open Database and relaxing it with the learned potential PET-OMat"}, "values": {"static_permittivity": 17.4, "electronic_permittivity": 11.0, "ionic_permittivity": 6.36, "refractive_index": 3.32, "principal_refractive_indices": [3.042, 3.042, 3.808], "birefringence": 0.766, "reflectance_below_the_gap": 0.288, "electronic_polarisability_Å3_per_formula_unit": 13.3, "static_permittivity_tensor": [[14.2, 0, 0], [0, 14.2, 0], [0, 0, 23.7]], "electronic_permittivity_tensor": [[9.25, 0, 0], [0, 9.25, 0], [0, 0, 14.5]], "born_charges_e": [{"site": "Cu", "mean": 1.59, "tensor": [[2.17, 0.36, -0.23], [0.31, 0.85, 0.05], [0.22, -0.01, 1.76]]}, {"site": "In", "mean": 3.83, "tensor": [[3.87, -0.12, 0], [0.12, 3.87, 0], [0, 0, 3.75]]}, {"site": "O", "mean": -1.75, "tensor": [[-1.5, -0.03, 0.42], [-0.07, -1.95, -0.23], [0.19, -0.05, -1.82]]}], "infrared_active_frequencies_cm-1": [121, 164, 184, 193, 205, 256, 388, 425, 497, 503, 613, 620], "permittivity_that_each_adds": [2.23, 0.57, 0.04, 0.09, 0.42, 0.72, 0.38, 0.18, 0.98, 0.28, 0.2, 0.26], "other_optical_frequencies_cm-1": [143, 167, 181, 216, 271, 311, 332, 341, 457, 475, 490, 499, 515, 527, 546, 609, 660], "highest_polar_longitudinal_frequency_cm-1": 639}, "ground_state": {"method": "r²SCAN", "program": "dft", "energy_above_hull_meV_per_atom": 2, "magnetic_order": "antiferromagnetic"}, "notes_on_the_results": {"notes": ["Perturbation theory here doesn't take r²SCAN with spin, so the electronic permittivity is PBEsol+U's, on the same structure. HSE06 gave no electronic permittivity. The response to a field didn't converge with the k-points of our usual mesh, and no finer one was run. So PBEsol stood in for HSE06, with a U of 7 eV on Cu. In our tests PBEsol+U's value was 8 to 34% above HSE06's in seven magnets, and 81% in one with a narrow gap, so it doesn't compare well with another crystal's in HSE06.", "Of the 6.36 that the ions add to the mean permittivity, 2.23 comes from the vibration at 121 cm⁻¹ (kinetic energy 58% In and 32% Cu), 0.98 from that at 497 cm⁻¹ (62% O and 38% Cu) and 0.72 from that at 256 cm⁻¹ (61% Cu, 24% O and 15% In). The polar vibrations' mean frequency, weighted by what each adds and taken over inverse squares, is 175 cm⁻¹.", "The lowest optical vibration's kinetic energy is 58% In and 32% Cu, and the highest one's 90% O.", "With so narrow a gap the electronic permittivity can be far off.", "The structure's symmetry forbids piezoelectricity.", "For comparison, the crystal was relaxed again and calculated wholly in PBEsol, with a U of 7 eV on Cu. Its volume there is 0.3% larger. That gives a mean electronic permittivity of 11.17 and a static one of 17.1, with the lowest vibration at 127 cm⁻¹. That relaxation, and any run in PBEsol with phonons or Berry phases, count in this record's times, but not in its values.", "A separate calculation in HSE06, on the structure that is given, and free to go on to a finer k-mesh, gave a mean electronic permittivity of 6.48. HSE06 was usually the nearer to measurement in our tests on magnets, so this record's electronic permittivity and indices may be too high by more than its known error says. But with so narrow a gap HSE06's can be far off too.", "The remaining notes are on the crystal's structure and ground state.", "In its magnetic order, a distortion strains the crystal by up to 1.8% and shifts atoms by up to 0.04 Å, which is averaged out in the structure that is given.", "Without a U, the gap in r²SCAN of a compound with moments on an open d shell can be several times too narrow."]}, "run_times": {"this_property": ["r²SCAN finite-difference Γ-point phonons with their ground state (14 atoms, 256 k-points, spin-polarised): 34 min on 16 vCPUs (AMD EPYC).", "r²SCAN single point with Berry-phase polarisation, 22 runs (14 atoms, 7×7×7 k-mesh, spin-polarised): 1.9 to 2.6 min each on 16 vCPUs (AMD EPYC), summing to 52 min.", "HSE06 single point (14 atoms, 60 k-points, spin-polarised): 42 s on 16 vCPUs (AMD EPYC).", "HSE06 DFPT permittivity and Born charges with their ground state (14 atoms, 60 k-points, spin-polarised): 24 min on 32 vCPUs (AMD EPYC).", "PBEsol+U single point, 6 runs (14 atoms, spin-polarised): from 6 s (32 k-points, light settings) to 17 s (75 k-points) on 4 vCPUs (AMD EPYC), summing to 63 s.", "PBEsol+U single point, 2 runs (14 atoms, 256 k-points, spin-polarised): 15 to 20 s each on 16 vCPUs (AMD EPYC).", "PBEsol+U search for the lowest filling of the orbitals, 3 runs (14 atoms, 16 k-points, spin-polarised, light settings): 6 to 11 s each on 4 vCPUs (AMD EPYC), summing to 25 s.", "PBEsol+U single point with band energies, 6 runs (14 atoms, 256 k-points, spin-polarised): from 16 s (bands at 60 k-points) to 44 s (bands at 445 k-points) on 16 vCPUs (AMD EPYC), summing to 2.4 min.", "PBEsol+U DFPT permittivity and Born charges with their ground state (14 atoms, 256 k-points, 1,600-point k-mesh for the field's response in a reduced basis, spin-polarised): 8.8 min on 32 vCPUs (Intel Xeon).", "PBEsol+U relaxation (14 atoms, 128 k-points, spin-polarised, 9 steps): 27 s on 16 vCPUs (AMD EPYC).", "PBEsol+U DFPT Γ-point phonons, permittivity and Born charges with their ground state (14 atoms, 256 k-points, 1,760-point k-mesh for the field's response in a reduced basis, spin-polarised): 30 min on 32 vCPUs (Intel Xeon).", "Together these used 57 vCPU-hours."]}}